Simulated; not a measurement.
{"step": "SiH2N(C(CH3)(NCH(CH3)2))(CH(CH3)2)* → iPr-amd* + SiH2*", "abbreviations": {"iPr-amd": "N,N'-diisopropylacetamidinate, C8H17N2"}, "face": "Co(0001)", "about": "Part of a network of reactions for the thermal atomic layer deposition of Co on itself. The slab was cut from the crystal at rev-vdW-DF2's lattice (a = 2.478, c = 4.003 Å), and is 6.0 Å thick, with its lowest 50% of atoms held. It's a magnet in rev-vdW-DF2, with up to 1.7 μB on an atom, and the learned potentials that proposed its structures take no spin. In rev-vdW-DF2's tests of this slab with Cl, CO and an adatom, a finer k-mesh than the energies' moved an energy of adsorption by up to 0.02 eV (1.2%), a wider cell (where the site was the same) by 0.01 eV (0.7%), and more held layers by 0.02 eV (0.9%), where the percentages are of those energies' mean size. r²SCAN+rVV10 makes the clean slab a stronger magnet than rev-vdW-DF2 does (1.80 μB an atom against 1.67), and can stand apart on it: counted from CH₄ and H₂, it puts a C atom 0.67 eV higher, against at most 0.13 on the pure metals without spin.", "method": "Plane-wave PAW DFT in our DFT code. rev-vdW-DF2 made the structures and vibrations, from starts that learned potentials proposed, and r²SCAN+rVV10, optB88-vdW and RPBE are single points on those structures. optB88-vdW is close kin to rev-vdW-DF2, so their agreement shows little, and RPBE has no dispersion, so it binds large fragments too weakly. A star marks what is adsorbed. Each fragment is alone in its cell on a clean face, where a film that grows is crowded and rough. Energies are electronic, with no zero-point energy unless they say so. The slab is Co100, with its lowest 50 atoms held, in a cell of 1.33 nm² by 25 Å, with a dipole correction. Its k-mesh is 2×2 shifted for structures and 2×2 shifted for energies, which are extrapolated from a Gaussian smearing of 0.2 eV. Each energy had a search for lower electronic states. rev-vdW-DF2's also tested for a magnet, and the other methods have spin only where it found one. Wavenumbers are with the slab held still, so by the reduced mass the stretch of a bond to one of its atoms is too low, by up to about half where that atom is much the lighter. Reactants and products are each at their lowest found, and apart, from runs that aren't among those timed here. Atoms count as bonded within 1.22 times the sum of their covalent radii plus 0.1 Å, and hollows of different stacking aren't told apart.", "search": "The learned potential PET-MAD began 36 scans and 80 guesses with the bonds half made, and refined the lowest. Another learned potential climbed from 32 copies of the lowest tops. A second search began from a low pose of SiH2N(C(CH3)(NCH(CH3)2))(CH(CH3)2)* that DFT had relaxed. DFT tried 2 of the lowest paths, and a lower one may exist. Moves between sites and conformers are taken to be faster than the step. One calculator jumped between all these structures, which is the likely cause of any warning on its trajectory's energy.", "known_errors": ["Against 15 barriers of small molecules on Ru, Rh, Ir and NiAl, derived from measurements (three are those of functionals that match molecular beams, one of them RPBE), the mean absolute error was 0.41 eV (46% of the mean size) in rev-vdW-DF2, 0.50 (55%) in r²SCAN+rVV10, 0.35 (39%) in optB88-vdW and 0.16 (18%) in RPBE. On average rev-vdW-DF2 put the 7 from the gas 0.56 eV (77%) too low, the 5 splittings on the surface 0.29 eV (31%) too low and the 3 recombinations 0.28 eV (22%) too high. In rev-vdW-DF2, 29 differences between them of over 0.2 eV (0.87 on average) were 58% off, and 86% had the right sign. So rev-vdW-DF2 missed our pass mark (0.2 eV and 25%, with differences under 50% off and 85% right in sign). RPBE met it. Trends between faces are barely tested. No measured case had a halogen, a precursor or a large ligand, or was on Mo or a silicide.", "A random 162 steps were searched again on PET-MAD alone, about three times as hard and from another seed. In rev-vdW-DF2 its top was over 0.1 eV lower (about 14% of a typical barrier) in 24, and that much higher in 11. Only 10 of the lower ones were converged saddles that lead to the products, and those were at most 0.5 eV lower.", "As a test of the program alone, VASP made r²SCAN+rVV10 single points on the same structures for 1099 steps of smaller fragments without spin. Its barriers differed from our DFT code's by a mean 0.004 eV (0.6% of their mean size), and by at most 0.03."], "outcome": "The top is a saddle that was converged on DFT's forces, with a negative curvature along its mode. DFT relaxations from its two sides gave the structures before and after it. Those could stop at 0.05 eV/Å, so either may be a shelf and no true minimum.", "top_above_the_reactants_eV": {"rev-vdW-DF2": 1.09, "r²SCAN+rVV10": 1.07, "optB88-vdW": 1.13, "RPBE": 1.62, "range": "0.55 eV, 45% of their mean size (0.06 eV without RPBE)"}, "reaction_energy_eV": {"rev-vdW-DF2": -0.07, "r²SCAN+rVV10": -0.04, "optB88-vdW": -0.03, "RPBE": 0.02, "range": "0.09 eV, of values near zero (0.04 eV without RPBE)", "signs": "too near zero to tell"}, "rates": {"about": "By transition-state theory, at kT/h over the highest in free energy of the top and the two sides, with no tunnelling, diffusion or count of equivalent paths. Where two fragments meet, a constant is per site, and is to be multiplied by both coverages. The adsorbate's atoms vibrate harmonically on a rigid slab, with imaginary modes and those under 50 cm⁻¹ raised to that, which understates the entropy of what is loosely bound.", "°C": [200, 300, 400], "forward": {"rev-vdW-DF2_zero_point_change_to_the_top_eV": -0.05, "rev-vdW-DF2_prefactor_over_the_top_at_300_°C_per_s": "5.6e+11", "log10_rate_constant_per_s": {"rev-vdW-DF2": [0.7, 2.6, 4.0], "r²SCAN+rVV10": [0.9, 2.8, 4.2], "optB88-vdW": [0.3, 2.3, 3.7], "RPBE": [-5.0, -2.1, 0.0], "range": [5.9, 4.9, 4.2], "range_without_RPBE": [0.6, 0.5, 0.5]}}, "backward": {"rev-vdW-DF2_zero_point_change_to_the_top_eV": 0.0, "rev-vdW-DF2_prefactor_over_the_top_at_300_°C_per_s": "4.9e+11", "log10_rate_constant_per_s": {"rev-vdW-DF2": [-0.7, 1.5, 3.0], "r²SCAN+rVV10": [-0.1, 1.9, 3.4], "optB88-vdW": [-0.6, 1.5, 3.0], "RPBE": [-5.4, -2.4, -0.4], "range": [5.3, 4.3, 3.8], "range_without_RPBE": [0.6, 0.4, 0.4]}}}, "in_rev-vdW-DF2": {"apart": {"SiH2N(C(CH3)(NCH(CH3)2))(CH(CH3)2)*": "N to 1 Co (×2); Si to 3 Co; H to 1 Co", "iPr-amd*": "N to 2 Co; H to 1 Co; N to 1 Co", "SiH2*": "Si to 3 Co; H to 1 Co"}, "along_the_path": {"before": {"eV_against_the_top_on_the_structures_mesh": -0.5, "parting_N17–Si18_Å": 1.85, "bonded": "C to 1 Co; N to 2 Co; N to 1 Co; Si to 3 Co"}, "top": {"eV_against_the_top_on_the_structures_mesh": 0.0, "parting_N17–Si18_Å": 2.43, "bonded": "C to 1 Co; N to 2 Co (×2); Si to 3 Co"}, "after": {"eV_against_the_top_on_the_structures_mesh": -0.8, "parting_N17–Si18_Å": 3.44, "bonded": "C to 1 Co; N to 2 Co (×2); Si to 4 Co; H to 3 Co"}}, "at_the_top": {"bonds_to_the_slab_Å": {"C5–Co(s)": [1.97], "N6–Co(s)": [2.02, 2.02], "N17–Co(s)": [2.16, 2.18], "Si18–Co(s)": [2.22, 2.33, 2.79]}, "own_bonds_Å": {"C1–C5": 1.52, "C5–N6": 1.43, "N6–C7": 1.51, "C7–C9": 1.52, "C7–C13": 1.53, "C5–N17": 1.43, "Si18–H19": 1.51, "Si18–H20": 1.5, "N17–C21": 1.51, "C21–C23": 1.52, "C21–C27": 1.54}, "bader_charge_e": -0.46, "bader_charges_e": {"C1": 0.01, "C5": 0.56, "N6": -1.01, "C7": 0.31, "C9": -0.0, "C13": 0.01, "N17": -1.02, "Si18": 1.59, "C21": 0.3, "C23": -0.01, "C27": 0.02}, "work_function_eV": {"clean": 5.22, "with_it": 4.0}, "d_band_centre_of_the_bonded_atoms_when_clean_eV": -1.39, "moment_of_the_cell_μB": {"clean": 165.6, "with_it": 163.51}, "largest_move_of_a_slab_atom_Å": 0.23, "wavenumbers_cm-1": "112i 69 82 100 113 118 126 148 175 189 197 199 215 224 234 269 292 302 317 324 351 381 409 417 444 456 480 507 531 574 590 662 733 777 840 881 888 903 907 921 934 942 950 994 1061 1073 1092 1102 1130 1137 1155 1179 1270 1272 1310 1316 1332 1336 1349 1352 1365 1387 1388 1411 1414 1417 1425 1433 1439 1444 1456 2024 2108 2772 2776 2889 2906 2918 2949 2955 2955 2960 2977 2989 2997 3001 3020 3027 3041 3056", "structure_Å": "C1 0.00 0.00 2.87; H2 -0.86 -0.68 2.80; H3 0.87 -0.56 2.51; H4 0.16 0.25 3.93; C5 -0.17 1.23 1.98; N6 1.02 1.97 1.69; C7 1.84 2.32 2.92; H8 1.11 2.37 3.75; C9 2.49 3.68 2.80; H10 1.78 4.48 2.53; H11 3.32 3.67 2.05; H12 2.97 3.95 3.76; C13 2.92 1.29 3.26; H14 3.42 1.58 4.20; H15 2.54 0.27 3.38; H16 3.69 1.27 2.47; N17 -1.42 1.91 1.96; Si18 -1.33 4.34 1.93; H19 -2.57 4.65 2.73; H20 -0.30 4.23 3.01; C21 -2.40 1.48 3.03; H22 -2.38 0.38 3.07; C23 -3.84 1.87 2.78; H24 -3.96 2.95 2.60; H25 -4.27 1.31 1.92; H26 -4.45 1.60 3.65; C27 -1.96 2.04 4.40; H28 -2.20 3.11 4.47; H29 -0.89 1.91 4.59; H30 -2.51 1.52 5.19; Co(s) -0.86 0.83 0.18; Co(s) 1.73 0.95 0.10; Co(s) 0.58 3.09 0.08; Co(s) -1.95 2.99 0.14; Co(s) -3.19 5.19 0.03; Co(s) -0.71 5.23 -0.01"}}, "notes": ["Whatever has over nine atoms other than H is in a wider cell than the rest. Each energy is taken against its own cell's clean slab.", "Past the top further bonds part, to give iPr-amd* + SiH* + H*, so the path doesn't end at the equation's products, and any backward rate follows only from detailed balance."], "doubts": ["Some of these results are doubtful; see the notes after them."], "notes_on_the_results": {"doubts": ["The top changes the cell's moment by -2.1 μB in rev-vdW-DF2, but by +0.3 in r²SCAN+rVV10, so their magnetic states may differ."]}, "run_times": ["a search for a fragment's poses with the learned potential PET-MAD (130 atoms): 2,106 s on 16 vCPUs (Intel Xeon).", "a search for a step's saddles with the learned potential PET-MAD, 2 runs (130 atoms): 2,187 to 5,568 s each on 16 vCPUs (Intel Xeon).", "rev-vdW-DF2 search for a saddle and its ends in our DFT code, with the learned potential PET-MAD choosing the steps, 2 runs (130 atoms): 706 to 5,041 s each on 16 vCPUs (AMD EPYC, Intel Xeon).", "rev-vdW-DF2 relaxation of a slab in our DFT code (100 atoms): 225 s on 16 vCPUs (AMD EPYC).", "rev-vdW-DF2 single point on a slab in our DFT code, with a search for lower electronic states, 3 runs (100 to 130 atoms): 364 to 685 s each on 16 vCPUs (AMD EPYC, Intel Xeon).", "r²SCAN+rVV10 single point on a slab in our DFT code, with a search for lower electronic states, 2 runs (100 to 130 atoms): 735 to 836 s each on 16 vCPUs (AMD EPYC, Intel Xeon).", "optB88-vdW single point on a slab in our DFT code, with a search for lower electronic states, 2 runs (100 to 130 atoms): 289 to 1,199 s each on 16 vCPUs (AMD EPYC, Intel Xeon).", "RPBE single point on a slab in our DFT code, with a search for lower electronic states, 2 runs (100 to 130 atoms): 262 to 297 s each on 16 vCPUs (AMD EPYC, Intel Xeon).", "searches for saddles and their ends with a learned potential, and not DFT (130 atoms): 43 s on one shared H100.", "rev-vdW-DF2 force constants of an adsorbate by finite differences in our DFT code, 5 runs (130 atoms): 2,500 to 6,545 s each on 16 vCPUs (AMD EPYC, Intel Xeon)."]}